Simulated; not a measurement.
{"formula": "SrCa3Sn4O12", "space_group": "Pm", "property": "Seebeck coefficient against doping and temperature", "of": {"carriers": "electrons"}, "method": {"name": "Boltzmann equation at a constant relaxation time, on r²SCAN's bands with spin–orbit coupling", "program": "The DFT code and BoltzTraP2 26.3.1", "known_error": "In our only tests with gaps over 1 eV in r²SCAN, on three oxides and TiCoSb, whose gaps reach 2.2 eV, it fell short of all 14 measured coefficients, typically by a third."}, "notes": ["BoltzTraP2 interpolated the bands from 196 k-points that symmetry leaves distinct, and misses further points near the edges by about 1 meV.", "Each mass is that of one parabolic band with as many electrons and the same conductivity or Seebeck coefficient.", "The values without an axis are for grains of all orientations side by side. In so low a symmetry the axes are the conductivity's principal ones, which are found anew at each doping and temperature.", "While one sign of carrier conducts, the coefficient depends on how the relaxation time changes with energy, and not on its length. The second set of values has scattering in proportion to the density of states, which in doped crystals missed measurements by more, nearly always falling short, and sometimes had the wrong sign.", "The highest power factor is sought among the dopings of 10¹⁷ to 10²¹ per cm³ that give the coefficient the carriers' own sign, and leave the Fermi level within 0.5 eV of the gap.", "Doping only moves the Fermi level in the static crystal's bands, which is crude at 10²¹ per cm³. Phonon drag and polarons are left out, and whether the crystal can be so doped or so heated isn't calculated.", "The remaining notes are on the crystal's structure and ground state.", "The gap in r²SCAN is typically 20 to 30% too narrow, by our tests."], "caution": "Some of these results are doubtful; see the notes after them.", "structure": {"cell": {"a": 5.567, "b": 7.949, "c": 5.7, "beta": 90.04}, "sites": [["Sr", "1a", -0.0007, 0, 0.0026], ["Ca", "1a", 0.474, 0, 0.4919], ["Ca", "1b", 0.5001, 0.5, 0.5897], ["Ca", "1b", 0.9777, 0.5, 0.0977], ["Sn", "2c", 0.4888, 0.2528, 0.0423], ["Sn", "2c", 0.9898, 0.252, 0.5448], ["O", "1a", 0.5668, 0, 0.0809], ["O", "1a", 0.8897, 0, 0.561], ["O", "1b", 0.0889, 0.5, 0.5109], ["O", "1b", 0.3877, 0.5, 1.0008], ["O", "2c", 0.1962, 0.2086, 0.2527], ["O", "2c", 0.2927, 0.1997, 0.7427], ["O", "2c", 0.6938, 0.305, 0.3367], ["O", "2c", 0.7903, 0.3024, 0.8414]], "relaxed_in": "r²SCAN", "starting_structure": "a calculated one from the Materials Project"}, "values": {"net_doping_per_cm3": [1e+18, 1e+19, 1e+20, 1e+21], "seebeck_coefficient_microvolt_per_K": {"300 K": [-378, -190, -57, null], "600 K": [-468, -274, -107, null], "900 K": [-522, -326, -146, null]}, "seebeck_coefficient_with_scattering_by_density_of_states_microvolt_per_K": {"300 K": [-328, -148, -36, null], "600 K": [-419, -227, -72, null], "900 K": [-472, -276, -105, null]}, "seebeck_coefficient_by_axis_microvolt_per_K": {"best conducting": {"300 K": [-378, -190, -57, null], "600 K": [-468, -274, -107, null], "900 K": [-522, -326, -146, null]}, "second": {"300 K": [-377, -189, -57, null], "600 K": [-468, -273, -106, null], "900 K": [-521, -325, -146, null]}, "third": {"300 K": [-378, -190, -57, null], "600 K": [-468, -274, -107, null], "900 K": [-522, -326, -147, null]}}, "conductivity_over_relaxation_time_1e18_per_ohm_m_s": {"300 K": [0.068, 0.68, 6.4, null], "600 K": [0.066, 0.66, 6.3, null], "900 K": [0.065, 0.64, 6.2, null]}, "conductivity_over_relaxation_time_by_axis_1e18_per_ohm_m_s": {"best conducting": {"300 K": [0.075, 0.74, 7.1, null], "600 K": [0.073, 0.72, 7.0, null], "900 K": [0.071, 0.71, 6.8, null]}, "second": {"300 K": [0.067, 0.66, 6.3, null], "600 K": [0.065, 0.64, 6.2, null], "900 K": [0.063, 0.63, 6.0, null]}, "third": {"300 K": [0.063, 0.63, 6.0, null], "600 K": [0.061, 0.61, 5.9, null], "900 K": [0.06, 0.6, 5.8, null]}}, "fermi_level_above_the_conduction_band_bottom_eV": {"300 K": [-0.05, 0.02, 0.18, null], "600 K": [-0.15, -0.02, 0.17, null], "900 K": [-0.28, -0.09, 0.15, null]}, "conductivity_mass_in_electron_masses": {"300 K": [0.41, 0.42, 0.44, null], "600 K": [0.42, 0.43, 0.44, null], "900 K": [0.44, 0.44, 0.45, null]}, "seebeck_mass_in_electron_masses": {"300 K": [0.41, 0.41, 0.42, null], "600 K": [0.41, 0.41, 0.42, null], "900 K": [0.42, 0.42, 0.42, null]}, "highest_power_factor_over_relaxation_time_1e10_W_per_m_K2_s": {"300 K": 2.6, "600 K": 7.4, "900 K": 13}, "doping_at_that_power_factor_per_cm3": {"300 K": 2e+19, "600 K": 7e+19, "900 K": 1e+20}, "seebeck_coefficient_at_that_power_factor_microvolt_per_K": {"300 K": -130, "600 K": -132, "900 K": -134}, "gap_of_these_bands_eV": 3.05}, "ground_state": {"method": "r²SCAN", "program": "dft", "energy_above_hull_meV_per_atom": 8, "magnetic_order": "none"}, "notes_on_the_results": {"notes": ["The bands have a gap of 3.05 eV, against a gap of 3.04 eV without spin–orbit coupling.", "Within 0.3 eV of their bottom, the conduction bands have minima at Γ (one valley).", "A null Seebeck coefficient at one doping is where the Fermi level would lie over 0.5 eV beyond the gap, which wasn't calculated."]}, "run_times": {"this_property": ["r²SCAN+SOC single point with band energies, 3 runs (20 atoms, 36 k-points): from 72 s (bands at 46 k-points) to 4.5 min (bands at 138 k-points) on 16 vCPUs (Intel Xeon), summing to 6.9 min.", "BoltzTraP2, band interpolation and Boltzmann transport (20 atoms, 38 bands, 196 irreducible k-points): 13 s on 4 vCPUs (Intel Xeon).", "BoltzTraP2, band interpolation and search for valleys (20 atoms, 38 bands, 196 irreducible k-points): 3 s on 4 vCPUs (Intel Xeon).", "Together these used 1.9 vCPU-hours."]}}